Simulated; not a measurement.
{"formula": "SrMgF4", "space_group": "Cmcm", "property": "spin–orbit splittings at the band edges", "method": {"name": "r²SCAN with spin–orbit coupling", "program": "dft", "known_error": "In our tests on 11 semiconductors with no atom heavier than tellurium, r²SCAN's split-off energies were typically 5% under the measured ones (in Carrier and Wei, arXiv:cond-mat/0403409), while its gaps are usually too narrow, and its spin splittings have had only one test against measurement (Sakano et al., arXiv:1205.3005)."}, "notes": ["The bands, and so the gap, were made self-consistent with spin–orbit coupling, with no atom moved.", "The crystal has an inversion, which with time reversal keeps every level twofold, so no band's spins are split.", "Coordinates of k are in the reciprocal axes of the conventional cell.", "The remaining notes are on the crystal's structure and ground state.", "A real form can lie above another if it is made at high pressure or temperature. DFT can also misrank two forms, as r²SCAN puts rutile above anatase, and hcp Co above bcc.", "The gap of a halide in r²SCAN is typically 25 to 35% too narrow, by our tests."], "caution": "The crystal's structure or ground state is in some doubt; see the notes after the results.", "values": {"r²SCAN_gap_without_the_coupling_eV": 7.36, "r²SCAN_gap_with_the_coupling_eV": 7.36, "valence_top_at": "near k = (0.5, 0, 0.25)", "conduction_bottom_at": "Γ", "valence_spin_splitting_meV": 0, "valence_spin_splitting_coefficient_α_eV_Å": 0, "conduction_spin_splitting_meV": 0, "conduction_spin_splitting_coefficient_α_eV_Å": 0}, "structure": {"cell": {"a": 4.031, "b": 14.581, "c": 5.511}, "sites": [["Sr", "4c", 0, 0.3358, 0.25], ["Mg", "4c", 0, 0.0904, 0.25], ["F", "4a", 0, 0, 0], ["F", "4c", 0, 0.6, 0.25], ["F", "8f", 0, 0.1873, 0.0014]], "relaxed_in": "r²SCAN", "starting_structure": "a calculated one from the Materials Project"}, "ground_state": {"method": "r²SCAN", "program": "dft", "energy_above_hull_meV_per_atom": 54, "magnetic_order": "none"}, "notes_on_the_results": {"notes": ["Without the coupling, neither edge is a threefold level that lies clear of the other bands, so no split-off energy is given.", "The remaining notes are on the crystal's structure and ground state.", "Another structure of this formula, a measured one (COD 2012071) in space group P2_1, lies 38 meV per atom below the crystal."]}, "run_times": {"this_property": ["r²SCAN+SOC single point with band energies (12 atoms, 60 k-points, with a search for the band edges over many further k-points): 8 s on 16 vCPUs (AMD EPYC)."]}}